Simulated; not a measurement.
{"material": "amorphous Y₀.₈Mg₀.₂O₁.₄ on 4H-SiC", "family": "amorphous insulators on GaN and silicon carbide", "design": {"channel": "4H-SiC", "host": "Y", "guest": "Mg", "share": 0.2, "nitrogen": 0}, "what": "one periodic stack of amorphous Y₀.₈Mg₀.₂O₁.₄ and 4H-SiC(0001), with two interfaces", "formula": "Mg8Y32C120H24O68Si120", "method": "Quenched from the melt with the learned potential PET-MAD, and partly relaxed in r²SCAN with the channel's inner planes held. The barriers use this stack's line-up, HSE06 edges for the channel, and dielectric-dependent PBE0 edges for the vibrating glass. The channel is two mirrored halves, whose backs are capped with hydrogen and face each other across a gap.", "check_against_measurements": {"summary": "Barriers for holes were compared with 18 photoemission values from three groups, mostly of simple oxides on GaN. A change of insulator within one group's values was 0.63 eV off, against 1.03 eV for predicting no change, but among the metal oxides alone it was hardly better than predicting no change. Barriers for electrons failed the same check (1.6 eV off, no better than no change), and oxynitrides, the interface's own dipole and the other properties are unchecked.", "properties": {"barrier for holes": {"bar": "missed, with an error in a change of 0.63 eV, where 0.5 was allowed and predicting no change gives 1.03", "least_change_taken_as_resolved": "0.65 eV"}}, "failed": {"barrier for electrons": "an error in a change of 1.63 eV, against a bar of 0.50 and 1.60 for predicting no change"}}, "caveats": ["The hybrid's gaps of these glasses can miss those of real films by about 2 eV either way. Silica's is 9.9 eV against a measured 8.9 (Afanas'ev and Stesmans, 2000), and MgO's barriers on GaN are 2.3 eV for holes and 0.1 for electrons, against a measured 1.2 and 2.8 (Supardan and colleagues, 2019)."], "caution": "Some of these results are doubtful; see the notes after them.", "quench_ps": 13.8, "barriers_ev": {"electrons": 0.778, "holes": 1.897}, "r2scan_gap_at_one_k_point_ev": 1.8, "largest_force_left_ev_angstrom": 0.052, "structure_from_learned_potential": {"lattice_angstrom": [[9.228, 5.328, 0.0], [-9.228, 5.328, 0.0], [0.0, 0.0, 45.96]], "sites_fractional": [["Si", 0.0013, 0.5072, 0.5972], ["Si", 0.1681, 0.8326, 0.5952], ["Si", 0.9996, 0.9913, 0.5968], ["Si", 0.1662, 0.3355, 0.5977], ["Si", 0.3357, 0.6687, 0.5976], ["Si", 0.3335, 0.168, 0.5885], ["Si", 0.4977, 0.5048, 0.5973], ["Si", 0.6682, 0.8386, 0.597], ["Si", 0.5022, 0.0029, 0.5979], ["Si", 0.6699, 0.334, 0.5982], ["Si", 0.8213, 0.6568, 0.5944], ["Si", 0.8382, 0.1713, 0.5992], ["C", 0.1701, 0.6681, 0.5825], ["C", 0.3352, 0.0016, 0.5822], ["C", 0.1643, 0.1651, 0.5833], ["C", 0.3318, 0.5005, 0.583], ["C", 0.5003, 0.8365, 0.5832], ["C", 0.5021, 0.3368, 0.584], ["C", 0.6618, 0.6686, 0.5819], ["C", 0.8377, 0.0037, 0.5838], ["C", 0.6691, 0.1677, 0.5842], ["C", 0.8312, 0.4962, 0.5818], ["C", 0.9969, 0.8263, 0.5823], ["C", 0.0009, 0.3371, 0.5839], ["Si", 0.1671, 0.6662, 0.5416], ["Si", 0.3339, 0.9996, 0.5406], ["Si", 0.1653, 0.1664, 0.541], ["Si", 0.333, 0.5008, 0.5419], ["Si", 0.5002, 0.8339, 0.542], ["Si", 0.5014, 0.3349, 0.5412], ["Si", 0.6653, 0.6674, 0.5414], ["Si", 0.8338, 0.0008, 0.5422], ["Si", 0.668, 0.1669, 0.5424], ["Si", 0.8332, 0.4987, 0.5414], ["Si", 0.9987, 0.8315, 0.5414], ["Si", 0.9998, 0.3342, 0.5424], ["C", 0.1667, 0.5, 0.5279], ["C", 0.3333, 0.8333, 0.5279], ["C", 0.1667, 1.0, 0.5279], ["C", 0.3333, 0.3333, 0.5279], ["C", 0.5, 0.6667, 0.5279], ["C", 0.5, 0.1667, 0.5279], ["C", 0.6667, 0.5, 0.5279], ["C", 0.8333, 0.8333, 0.5279], ["C", 0.6667, 1.0, 0.5279], ["C", 0.8333, 0.3333, 0.5279], ["C", 0.0, 0.6667, 0.5279], ["C", 0.0, 0.1667, 0.5279], ["Si", 0.1667, 0.5, 0.4867], ["Si", 0.3333, 0.8333, 0.4867], ["Si", 0.1667, 1.0, 0.4867], ["Si", 0.3333, 0.3333, 0.4867], ["Si", 0.5, 0.6667, 0.4867], ["Si", 0.5, 0.1667, 0.4867], ["Si", 0.6667, 0.5, 0.4867], ["Si", 0.8333, 0.8333, 0.4867], ["Si", 0.6667, 1.0, 0.4867], ["Si", 0.8333, 0.3333, 0.4867], ["Si", 0.0, 0.6667, 0.4867], ["Si", 0.0, 0.1667, 0.4867], ["C", 0.1667, 0.6667, 0.473], ["C", 0.3333, 0.0, 0.473], ["C", 0.1667, 0.1667, 0.473], ["C", 0.3333, 0.5, 0.473], ["C", 0.5, 0.8333, 0.473], ["C", 0.5, 0.3333, 0.473], ["C", 0.6667, 0.6667, 0.473], ["C", 0.8333, 0.0, 0.473], ["C", 0.6667, 0.1667, 0.473], ["C", 0.8333, 0.5, 0.473], ["C", 0.0, 0.8333, 0.473], ["C", 0.0, 0.3333, 0.473], ["Si", 0.1667, 0.6667, 0.4319], ["Si", 0.3333, 0.0, 0.4319], ["Si", 0.1667, 0.1667, 0.4319], ["Si", 0.3333, 0.5, 0.4319], ["Si", 0.5, 0.8333, 0.4319], ["Si", 0.5, 0.3333, 0.4319], ["Si", 0.6667, 0.6667, 0.4319], ["Si", 0.8333, 0.0, 0.4319], ["Si", 0.6667, 0.1667, 0.4319], ["Si", 0.8333, 0.5, 0.4319], ["Si", 0.0, 0.8333, 0.4319], ["Si", 0.0, 0.3333, 0.4319], ["C", 1.0, 0.5, 0.4183], ["C", 0.1667, 0.8333, 0.4183], ["C", 0.0, 0.0, 0.4183], ["C", 0.1667, 0.3333, 0.4183], ["C", 0.3333, 0.6667, 0.4183], ["C", 0.3333, 0.1667, 0.4183], ["C", 0.5, 0.5, 0.4183], ["C", 0.6667, 0.8333, 0.4183], ["C", 0.5, 1.0, 0.4183], ["C", 0.6667, 0.3333, 0.4183], ["C", 0.8333, 0.6667, 0.4183], ["C", 0.8333, 0.1667, 0.4183], ["Si", 1.0, 0.5, 0.3771], ["Si", 0.1667, 0.8333, 0.3771], ["Si", 0.0, 0.0, 0.3771], ["Si", 0.1667, 0.3333, 0.3771], ["Si", 0.3333, 0.6667, 0.3771], ["Si", 0.3333, 0.1667, 0.3771], ["Si", 0.5, 0.5, 0.3771], ["Si", 0.6667, 0.8333, 0.3771], ["Si", 0.5, 1.0, 0.3771], ["Si", 0.6667, 0.3333, 0.3771], ["Si", 0.8333, 0.6667, 0.3771], ["Si", 0.8333, 0.1667, 0.3771], ["C", 0.1667, 0.6667, 0.3634], ["C", 0.3333, 0.0, 0.3634], ["C", 0.1667, 0.1667, 0.3634], ["C", 0.3333, 0.5, 0.3634], ["C", 0.5, 0.8333, 0.3634], ["C", 0.5, 0.3333, 0.3634], ["C", 0.6667, 0.6667, 0.3634], ["C", 0.8333, 0.0, 0.3634], ["C", 0.6667, 0.1667, 0.3634], ["C", 0.8333, 0.5, 0.3634], ["C", 0.0, 0.8333, 0.3634], ["C", 0.0, 0.3333, 0.3634], ["H", 0.1667, 0.6667, 0.3401], ["H", 0.3333, 0.0, 0.3401], ["H", 0.1667, 0.1667, 0.3401], ["H", 0.3333, 0.5, 0.3401], ["H", 0.5, 0.8333, 0.3401], ["H", 0.5, 0.3333, 0.3401], ["H", 0.6667, 0.6667, 0.3401], ["H", 0.8333, 0.0, 0.3401], ["H", 0.6667, 0.1667, 0.3401], ["H", 0.8333, 0.5, 0.3401], ["H", 0.0, 0.8333, 0.3401], ["H", 0.0, 0.3333, 0.3401], ["Si", 0.0034, 0.5014, 0.9981], ["Si", 0.1708, 0.8402, 0.9997], ["Si", 0.0038, 0.0083, 0.9998], ["Si", 0.1712, 0.3373, 0.002], ["Si", 0.3352, 0.6708, 0.9964], ["Si", 0.3346, 0.1741, 0.0005], ["Si", 0.5068, 0.5049, 0.9977], ["Si", 0.6711, 0.8388, 0.9989], ["Si", 0.5009, 0.0061, 0.9982], ["Si", 0.6716, 0.3416, 0.999], ["Si", 0.8431, 0.6752, 0.0006], ["Si", 0.838, 0.1723, 0.001], ["C", 0.1689, 0.6694, 0.0123], ["C", 0.3372, 0.0061, 0.0137], ["C", 0.1687, 0.1713, 0.015], ["C", 0.3394, 0.5068, 0.0123], ["C", 0.5015, 0.8378, 0.012], ["C", 0.5046, 0.3394, 0.0136], ["C", 0.6714, 0.6718, 0.013], ["C", 0.8354, 0.0043, 0.014], ["C", 0.6687, 0.1714, 0.0129], ["C", 0.8388, 0.5042, 0.0134], ["C", 0.0059, 0.8421, 0.0143], ["C", 0.0039, 0.3384, 0.0143], ["Si", 0.167, 0.6668, 0.0538], ["Si", 0.3343, 0.0009, 0.0545], ["Si", 0.1668, 0.1674, 0.0553], ["Si", 0.3344, 0.5012, 0.054], ["Si", 0.4997, 0.8339, 0.0537], ["Si", 0.5011, 0.3348, 0.0544], ["Si", 0.6671, 0.6673, 0.0541], ["Si", 0.8334, 0.0002, 0.0547], ["Si", 0.6663, 0.1672, 0.0543], ["Si", 0.8344, 0.5005, 0.0544], ["Si", 0.0011, 0.8349, 0.0548], ["Si", 0.001, 0.3345, 0.055], ["C", 0.1667, 0.5, 0.0684], ["C", 0.3333, 0.8333, 0.0684], ["C", 0.1667, 1.0, 0.0684], ["C", 0.3333, 0.3333, 0.0684], ["C", 0.5, 0.6667, 0.0684], ["C", 0.5, 0.1667, 0.0684], ["C", 0.6667, 0.5, 0.0684], ["C", 0.8333, 0.8333, 0.0684], ["C", 0.6667, 1.0, 0.0684], ["C", 0.8333, 0.3333, 0.0684], ["C", 0.0, 0.6667, 0.0684], ["C", 0.0, 0.1667, 0.0684], ["Si", 0.1667, 0.5, 0.1096], ["Si", 0.3333, 0.8333, 0.1096], ["Si", 0.1667, 1.0, 0.1096], ["Si", 0.3333, 0.3333, 0.1096], ["Si", 0.5, 0.6667, 0.1096], ["Si", 0.5, 0.1667, 0.1096], ["Si", 0.6667, 0.5, 0.1096], ["Si", 0.8333, 0.8333, 0.1096], ["Si", 0.6667, 1.0, 0.1096], ["Si", 0.8333, 0.3333, 0.1096], ["Si", 0.0, 0.6667, 0.1096], ["Si", 0.0, 0.1667, 0.1096], ["C", 0.1667, 0.6667, 0.1233], ["C", 0.3333, 0.0, 0.1233], ["C", 0.1667, 0.1667, 0.1233], ["C", 0.3333, 0.5, 0.1233], ["C", 0.5, 0.8333, 0.1233], ["C", 0.5, 0.3333, 0.1233], ["C", 0.6667, 0.6667, 0.1233], ["C", 0.8333, 0.0, 0.1233], ["C", 0.6667, 0.1667, 0.1233], ["C", 0.8333, 0.5, 0.1233], ["C", 0.0, 0.8333, 0.1233], ["C", 0.0, 0.3333, 0.1233], ["Si", 0.1667, 0.6667, 0.1644], ["Si", 0.3333, 0.0, 0.1644], ["Si", 0.1667, 0.1667, 0.1644], ["Si", 0.3333, 0.5, 0.1644], ["Si", 0.5, 0.8333, 0.1644], ["Si", 0.5, 0.3333, 0.1644], ["Si", 0.6667, 0.6667, 0.1644], ["Si", 0.8333, 0.0, 0.1644], ["Si", 0.6667, 0.1667, 0.1644], ["Si", 0.8333, 0.5, 0.1644], ["Si", 0.0, 0.8333, 0.1644], ["Si", 0.0, 0.3333, 0.1644], ["C", 1.0, 0.5, 0.1779], ["C", 0.1667, 0.8333, 0.1779], ["C", 0.0, 0.0, 0.1779], ["C", 0.1667, 0.3333, 0.1779], ["C", 0.3333, 0.6667, 0.1779], ["C", 0.3333, 0.1667, 0.1779], ["C", 0.5, 0.5, 0.1779], ["C", 0.6667, 0.8333, 0.1779], ["C", 0.5, 1.0, 0.1779], ["C", 0.6667, 0.3333, 0.1779], ["C", 0.8333, 0.6667, 0.1779], ["C", 0.8333, 0.1667, 0.1779], ["Si", 1.0, 0.5, 0.2191], ["Si", 0.1667, 0.8333, 0.2191], ["Si", 0.0, 0.0, 0.2191], ["Si", 0.1667, 0.3333, 0.2191], ["Si", 0.3333, 0.6667, 0.2191], ["Si", 0.3333, 0.1667, 0.2191], ["Si", 0.5, 0.5, 0.2191], ["Si", 0.6667, 0.8333, 0.2191], ["Si", 0.5, 1.0, 0.2191], ["Si", 0.6667, 0.3333, 0.2191], ["Si", 0.8333, 0.6667, 0.2191], ["Si", 0.8333, 0.1667, 0.2191], ["C", 0.1667, 0.6667, 0.2329], ["C", 0.3333, 0.0, 0.2329], ["C", 0.1667, 0.1667, 0.2329], ["C", 0.3333, 0.5, 0.2329], ["C", 0.5, 0.8333, 0.2329], ["C", 0.5, 0.3333, 0.2329], ["C", 0.6667, 0.6667, 0.2329], ["C", 0.8333, 0.0, 0.2329], ["C", 0.6667, 0.1667, 0.2329], ["C", 0.8333, 0.5, 0.2329], ["C", 0.0, 0.8333, 0.2329], ["C", 0.0, 0.3333, 0.2329], ["H", 0.1667, 0.6667, 0.2561], ["H", 0.3333, 0.0, 0.2561], ["H", 0.1667, 0.1667, 0.2561], ["H", 0.3333, 0.5, 0.2561], ["H", 0.5, 0.8333, 0.2561], ["H", 0.5, 0.3333, 0.2561], ["H", 0.6667, 0.6667, 0.2561], ["H", 0.8333, 0.0, 0.2561], ["H", 0.6667, 0.1667, 0.2561], ["H", 0.8333, 0.5, 0.2561], ["H", 0.0, 0.8333, 0.2561], ["H", 0.0, 0.3333, 0.2561], ["O", 0.2762, 0.7546, 0.876], ["Y", 0.6146, 0.0496, 0.7162], ["O", 0.6912, 0.8644, 0.7928], ["Y", 0.6915, 0.0306, 0.9347], ["O", 0.4764, 0.6338, 0.7598], ["O", 0.4917, 0.3282, 0.8963], ["O", 0.843, 0.5274, 0.879], ["Y", 0.0163, 0.2072, 0.7284], ["O", 0.4894, 0.0089, 0.6331], ["Y", 0.0372, 0.3062, 0.937], ["O", 0.789, 0.6264, 0.6287], ["O", 0.0668, 0.6952, 0.9168], ["O", 0.8612, 0.547, 0.7716], ["O", 0.2524, 0.291, 0.8621], ["Y", 0.8673, 0.0052, 0.6616], ["O", 0.8218, 0.2019, 0.7477], ["O", 0.4283, 0.0234, 0.6903], ["O", 0.6985, 0.2137, 0.9068], ["Y", 0.8233, 0.7255, 0.8691], ["Y", 0.675, 0.7663, 0.7148], ["O", 0.8492, 0.1821, 0.9657], ["O", 0.5251, 0.8368, 0.9118], ["O", 0.5076, 0.0825, 0.7559], ["Mg", 0.3073, 0.1552, 0.881], ["O", 0.8158, 0.7378, 0.9157], ["O", 0.0337, 0.9045, 0.857], ["Mg", 0.4785, 0.7478, 0.7962], ["O", 0.1671, 0.3266, 0.6324], ["Y", 0.1791, 0.4327, 0.8387], ["Y", 0.5363, 0.1147, 0.8242], ["O", 0.1807, 0.8405, 0.6302], ["O", 0.8701, 0.5569, 0.6886], ["O", 0.2512, 0.3596, 0.7339], ["O", 0.0107, 0.0223, 0.9649], ["O", 0.1501, 0.9394, 0.7393], ["O", 0.9028, 0.1058, 0.9114], ["Y", 0.493, 0.7971, 0.8643], ["Y", 0.1474, 0.121, 0.8233], ["Mg", 0.3735, 0.4016, 0.7681], ["O", 0.4917, 0.5579, 0.6897], ["O", 0.5014, 0.0165, 0.9618], ["Y", 0.975, 0.7507, 0.6555], ["O", 0.7036, 0.2486, 0.6915], ["Mg", 0.06, 0.5841, 0.8815], ["O", 0.3333, 0.6719, 0.9611], ["O", 0.3275, 0.1851, 0.966], ["O", 0.3884, 0.8708, 0.8096], ["O", 0.7914, 0.7704, 0.6774], ["Y", 0.0446, 0.8932, 0.9335], ["Y", 0.6982, 0.3225, 0.7574], ["O", 0.1407, 0.8209, 0.6884], ["Y", 0.6395, 0.4876, 0.6666], ["Y", 0.9115, 0.3825, 0.6688], ["O", 0.0041, 0.9688, 0.6318], ["Y", 0.2489, 0.0563, 0.7004], ["O", 0.7906, 0.0022, 0.7062], ["O", 0.0004, 0.5306, 0.6321], ["O", 0.4783, 0.794, 0.6966], ["O", 0.9805, 0.2052, 0.8315], ["Y", 0.9987, 0.6889, 0.7282], ["O", 0.8454, 0.7737, 0.7447], ["O", 0.8469, 0.1779, 0.6351], ["Mg", 0.0116, 0.9313, 0.7666], ["O", 0.997, 0.479, 0.9624], ["Y", 0.3097, 0.5877, 0.7245], ["O", 0.6753, 0.8476, 0.9634], ["Y", 0.1901, 0.8385, 0.8395], ["O", 0.047, 0.3968, 0.8911], ["O", 0.561, 0.4146, 0.7688], ["O", 0.0145, 0.108, 0.7731], ["Y", 0.8242, 0.0999, 0.7923], ["O", 0.8674, 0.6864, 0.9659], ["Mg", 0.6653, 0.3398, 0.8815], ["O", 0.4208, 0.2655, 0.6738], ["O", 0.6707, 0.8484, 0.6324], ["O", 0.7323, 0.6161, 0.8257], ["O", 0.2893, 0.3436, 0.8069], ["O", 0.5832, 0.6505, 0.8778], ["Y", 0.8565, 0.5372, 0.9338], ["O", 0.0606, 0.5712, 0.8363], ["Y", 0.8355, 0.4804, 0.8202], ["Y", 0.6965, 0.6452, 0.7802], ["O", 0.1021, 0.4203, 0.695], ["O", 0.1345, 0.9204, 0.7979], ["O", 0.4061, 0.615, 0.8313], ["O", 0.6141, 0.333, 0.8416], ["O", 0.3496, 0.6765, 0.6333], ["Y", 0.3016, 0.8119, 0.9277], ["O", 0.3302, 0.08, 0.8428], ["O", 0.5154, 0.5129, 0.9626], ["O", 0.2025, 0.6963, 0.7443], ["O", 0.4951, 0.5108, 0.6327], ["O", 0.179, 0.8508, 0.9647], ["Y", 0.2719, 0.3539, 0.6731], ["O", 0.6481, 0.0307, 0.8505], ["O", 0.6755, 0.3515, 0.9634], ["O", 0.2814, 0.0186, 0.9129], ["Mg", 0.5421, 0.173, 0.6614], ["Y", 0.3298, 0.8317, 0.6641], ["Y", 0.5914, 0.6754, 0.9289], ["O", 0.6647, 0.3333, 0.6338], ["Y", 0.4802, 0.2024, 0.9356], ["O", 0.742, 0.2597, 0.8005], ["Y", 0.8604, 0.1861, 0.8734], ["Y", 0.2952, 0.9034, 0.7679], ["O", 0.0921, 0.1314, 0.6885], ["Y", 0.4857, 0.4507, 0.8485], ["Mg", 0.5185, 0.688, 0.655]]}, "structure_after_r2scan": {"lattice_angstrom": [[9.228, 5.328, 0.0], [-9.228, 5.328, 0.0], [0.0, 0.0, 45.96]], "sites_fractional": [["Si", 0.9995, 0.5046, 0.5972], ["Si", 0.1661, 0.8306, 0.5953], ["Si", 0.997, 0.9882, 0.5969], ["Si", 0.1641, 0.3327, 0.5977], ["Si", 0.3334, 0.6653, 0.5973], ["Si", 0.3317, 0.1654, 0.589], ["Si", 0.4957, 0.5014, 0.5969], ["Si", 0.6654, 0.8347, 0.5969], ["Si", 0.4998, 0.9993, 0.5977], ["Si", 0.668, 0.3305, 0.598], ["Si", 0.8193, 0.6537, 0.5942], ["Si", 0.8358, 0.1674, 0.5989], ["C", 0.1684, 0.6661, 0.5826], ["C", 0.3333, 0.9994, 0.5822], ["C", 0.1625, 0.1624, 0.5834], ["C", 0.3299, 0.4976, 0.5829], ["C", 0.4984, 0.8334, 0.5831], ["C", 0.5006, 0.334, 0.5838], ["C", 0.6604, 0.6661, 0.5818], ["C", 0.8352, 0.0004, 0.5838], ["C", 0.667, 0.1646, 0.5841], ["C", 0.8297, 0.4937, 0.5818], ["C", 0.9951, 0.824, 0.5824], ["C", 0.999, 0.3346, 0.584], ["Si", 0.1667, 0.6658, 0.5417], ["Si", 0.3336, 0.9993, 0.5407], ["Si", 0.1651, 0.1659, 0.5412], ["Si", 0.3326, 0.5003, 0.542], ["Si", 0.5, 0.8334, 0.5421], ["Si", 0.501, 0.3342, 0.5412], ["Si", 0.665, 0.667, 0.5414], ["Si", 0.8334, 0.0, 0.5423], ["Si", 0.6677, 0.1664, 0.5425], ["Si", 0.833, 0.498, 0.5414], ["Si", 0.9984, 0.8309, 0.5415], ["Si", 0.9996, 0.334, 0.5425], ["C", 0.1667, 0.5, 0.5279], ["C", 0.3333, 0.8333, 0.5279], ["C", 0.1667, 1.0, 0.5279], ["C", 0.3333, 0.3333, 0.5279], ["C", 0.5, 0.6667, 0.5279], ["C", 0.5, 0.1667, 0.5279], ["C", 0.6667, 0.5, 0.5279], ["C", 0.8333, 0.8333, 0.5279], ["C", 0.6667, 1.0, 0.5279], ["C", 0.8333, 0.3333, 0.5279], ["C", 0.0, 0.6667, 0.5279], ["C", 0.0, 0.1667, 0.5279], ["Si", 0.1667, 0.5, 0.4867], ["Si", 0.3333, 0.8333, 0.4867], ["Si", 0.1667, 1.0, 0.4867], ["Si", 0.3333, 0.3333, 0.4867], ["Si", 0.5, 0.6667, 0.4867], ["Si", 0.5, 0.1667, 0.4867], ["Si", 0.6667, 0.5, 0.4867], ["Si", 0.8333, 0.8333, 0.4867], ["Si", 0.6667, 1.0, 0.4867], ["Si", 0.8333, 0.3333, 0.4867], ["Si", 0.0, 0.6667, 0.4867], ["Si", 0.0, 0.1667, 0.4867], ["C", 0.1667, 0.6667, 0.473], ["C", 0.3333, 0.0, 0.473], ["C", 0.1667, 0.1667, 0.473], ["C", 0.3333, 0.5, 0.473], ["C", 0.5, 0.8333, 0.473], ["C", 0.5, 0.3333, 0.473], ["C", 0.6667, 0.6667, 0.473], ["C", 0.8333, 0.0, 0.473], ["C", 0.6667, 0.1667, 0.473], ["C", 0.8333, 0.5, 0.473], ["C", 0.0, 0.8333, 0.473], ["C", 0.0, 0.3333, 0.473], ["Si", 0.1667, 0.6667, 0.4319], ["Si", 0.3333, 0.0, 0.4319], ["Si", 0.1667, 0.1667, 0.4319], ["Si", 0.3333, 0.5, 0.4319], ["Si", 0.5, 0.8333, 0.4319], ["Si", 0.5, 0.3333, 0.4319], ["Si", 0.6667, 0.6667, 0.4319], ["Si", 0.8333, 0.0, 0.4319], ["Si", 0.6667, 0.1667, 0.4319], ["Si", 0.8333, 0.5, 0.4319], ["Si", 0.0, 0.8333, 0.4319], ["Si", 0.0, 0.3333, 0.4319], ["C", 1.0, 0.5, 0.4183], ["C", 0.1667, 0.8333, 0.4183], ["C", 0.0, 0.0, 0.4183], ["C", 0.1667, 0.3333, 0.4183], ["C", 0.3333, 0.6667, 0.4183], ["C", 0.3333, 0.1667, 0.4183], ["C", 0.5, 0.5, 0.4183], ["C", 0.6667, 0.8333, 0.4183], ["C", 0.5, 1.0, 0.4183], ["C", 0.6667, 0.3333, 0.4183], ["C", 0.8333, 0.6667, 0.4183], ["C", 0.8333, 0.1667, 0.4183], ["Si", 1.0, 0.5, 0.3771], ["Si", 0.1667, 0.8333, 0.3771], ["Si", 0.0, 0.0, 0.3771], ["Si", 0.1667, 0.3333, 0.3771], ["Si", 0.3333, 0.6667, 0.3771], ["Si", 0.3333, 0.1667, 0.3771], ["Si", 0.5, 0.5, 0.3771], ["Si", 0.6667, 0.8333, 0.3771], ["Si", 0.5, 1.0, 0.3771], ["Si", 0.6667, 0.3333, 0.3771], ["Si", 0.8333, 0.6667, 0.3771], ["Si", 0.8333, 0.1667, 0.3771], ["C", 0.1667, 0.6667, 0.3634], ["C", 0.3333, 0.0, 0.3634], ["C", 0.1667, 0.1667, 0.3634], ["C", 0.3333, 0.5, 0.3634], ["C", 0.5, 0.8333, 0.3634], ["C", 0.5, 0.3333, 0.3634], ["C", 0.6667, 0.6667, 0.3634], ["C", 0.8333, 0.0, 0.3634], ["C", 0.6667, 0.1667, 0.3634], ["C", 0.8333, 0.5, 0.3634], ["C", 0.0, 0.8333, 0.3634], ["C", 0.0, 0.3333, 0.3634], ["H", 0.1667, 0.6667, 0.3401], ["H", 0.3333, 0.0, 0.3401], ["H", 0.1667, 0.1667, 0.3401], ["H", 0.3333, 0.5, 0.3401], ["H", 0.5, 0.8333, 0.3401], ["H", 0.5, 0.3333, 0.3401], ["H", 0.6667, 0.6667, 0.3401], ["H", 0.8333, 0.0, 0.3401], ["H", 0.6667, 0.1667, 0.3401], ["H", 0.8333, 0.5, 0.3401], ["H", 0.0, 0.8333, 0.3401], ["H", 0.0, 0.3333, 0.3401], ["Si", 0.0018, 0.4989, 0.9979], ["Si", 0.1683, 0.8367, 0.9997], ["Si", 0.0008, 0.0059, 0.9993], ["Si", 0.1704, 0.3355, 0.0089], ["Si", 0.3325, 0.6691, 0.9969], ["Si", 0.3333, 0.1712, 0.0007], ["Si", 0.5046, 0.5006, 0.998], ["Si", 0.668, 0.8338, 0.9991], ["Si", 0.4982, 0.002, 0.9987], ["Si", 0.6683, 0.3369, 0.9989], ["Si", 0.8404, 0.6712, 0.0004], ["Si", 0.8325, 0.166, 0.0006], ["C", 0.1665, 0.6666, 0.0124], ["C", 0.3346, 0.0032, 0.0136], ["C", 0.1667, 0.1678, 0.0152], ["C", 0.3374, 0.5043, 0.0125], ["C", 0.4997, 0.8345, 0.0121], ["C", 0.5023, 0.336, 0.0136], ["C", 0.6692, 0.6679, 0.0129], ["C", 0.833, 0.0007, 0.0137], ["C", 0.6667, 0.1684, 0.0128], ["C", 0.8366, 0.5006, 0.0131], ["C", 0.0035, 0.8399, 0.0138], ["C", 0.0011, 0.3338, 0.0138], ["Si", 0.1664, 0.6669, 0.0538], ["Si", 0.3341, 0.0005, 0.0544], ["Si", 0.1663, 0.1657, 0.0561], ["Si", 0.335, 0.5017, 0.0551], ["Si", 0.4994, 0.8338, 0.0537], ["Si", 0.5014, 0.3341, 0.0544], ["Si", 0.6673, 0.6666, 0.0541], ["Si", 0.8325, 0.999, 0.0545], ["Si", 0.6657, 0.1662, 0.0542], ["Si", 0.834, 0.5003, 0.0542], ["Si", 0.0003, 0.8345, 0.0545], ["Si", 0.9995, 0.3334, 0.0557], ["C", 0.1667, 0.5, 0.0684], ["C", 0.3333, 0.8333, 0.0684], ["C", 0.1667, 1.0, 0.0684], ["C", 0.3333, 0.3333, 0.0684], ["C", 0.5, 0.6667, 0.0684], ["C", 0.5, 0.1667, 0.0684], ["C", 0.6667, 0.5, 0.0684], ["C", 0.8333, 0.8333, 0.0684], ["C", 0.6667, 1.0, 0.0684], ["C", 0.8333, 0.3333, 0.0684], ["C", 0.0, 0.6667, 0.0684], ["C", 0.0, 0.1667, 0.0684], ["Si", 0.1667, 0.5, 0.1096], ["Si", 0.3333, 0.8333, 0.1096], ["Si", 0.1667, 1.0, 0.1096], ["Si", 0.3333, 0.3333, 0.1096], ["Si", 0.5, 0.6667, 0.1096], ["Si", 0.5, 0.1667, 0.1096], ["Si", 0.6667, 0.5, 0.1096], ["Si", 0.8333, 0.8333, 0.1096], ["Si", 0.6667, 1.0, 0.1096], ["Si", 0.8333, 0.3333, 0.1096], ["Si", 0.0, 0.6667, 0.1096], ["Si", 0.0, 0.1667, 0.1096], ["C", 0.1667, 0.6667, 0.1233], ["C", 0.3333, 0.0, 0.1233], ["C", 0.1667, 0.1667, 0.1233], ["C", 0.3333, 0.5, 0.1233], ["C", 0.5, 0.8333, 0.1233], ["C", 0.5, 0.3333, 0.1233], ["C", 0.6667, 0.6667, 0.1233], ["C", 0.8333, 0.0, 0.1233], ["C", 0.6667, 0.1667, 0.1233], ["C", 0.8333, 0.5, 0.1233], ["C", 0.0, 0.8333, 0.1233], ["C", 0.0, 0.3333, 0.1233], ["Si", 0.1667, 0.6667, 0.1644], ["Si", 0.3333, 0.0, 0.1644], ["Si", 0.1667, 0.1667, 0.1644], ["Si", 0.3333, 0.5, 0.1644], ["Si", 0.5, 0.8333, 0.1644], ["Si", 0.5, 0.3333, 0.1644], ["Si", 0.6667, 0.6667, 0.1644], ["Si", 0.8333, 0.0, 0.1644], ["Si", 0.6667, 0.1667, 0.1644], ["Si", 0.8333, 0.5, 0.1644], ["Si", 0.0, 0.8333, 0.1644], ["Si", 0.0, 0.3333, 0.1644], ["C", 1.0, 0.5, 0.1779], ["C", 0.1667, 0.8333, 0.1779], ["C", 0.0, 0.0, 0.1779], ["C", 0.1667, 0.3333, 0.1779], ["C", 0.3333, 0.6667, 0.1779], ["C", 0.3333, 0.1667, 0.1779], ["C", 0.5, 0.5, 0.1779], ["C", 0.6667, 0.8333, 0.1779], ["C", 0.5, 1.0, 0.1779], ["C", 0.6667, 0.3333, 0.1779], ["C", 0.8333, 0.6667, 0.1779], ["C", 0.8333, 0.1667, 0.1779], ["Si", 1.0, 0.5, 0.2191], ["Si", 0.1667, 0.8333, 0.2191], ["Si", 0.0, 0.0, 0.2191], ["Si", 0.1667, 0.3333, 0.2191], ["Si", 0.3333, 0.6667, 0.2191], ["Si", 0.3333, 0.1667, 0.2191], ["Si", 0.5, 0.5, 0.2191], ["Si", 0.6667, 0.8333, 0.2191], ["Si", 0.5, 1.0, 0.2191], ["Si", 0.6667, 0.3333, 0.2191], ["Si", 0.8333, 0.6667, 0.2191], ["Si", 0.8333, 0.1667, 0.2191], ["C", 0.1667, 0.6667, 0.2329], ["C", 0.3333, 0.0, 0.2329], ["C", 0.1667, 0.1667, 0.2329], ["C", 0.3333, 0.5, 0.2329], ["C", 0.5, 0.8333, 0.2329], ["C", 0.5, 0.3333, 0.2329], ["C", 0.6667, 0.6667, 0.2329], ["C", 0.8333, 0.0, 0.2329], ["C", 0.6667, 0.1667, 0.2329], ["C", 0.8333, 0.5, 0.2329], ["C", 0.0, 0.8333, 0.2329], ["C", 0.0, 0.3333, 0.2329], ["H", 0.1667, 0.6667, 0.2561], ["H", 0.3333, 0.0, 0.2561], ["H", 0.1667, 0.1667, 0.2561], ["H", 0.3333, 0.5, 0.2561], ["H", 0.5, 0.8333, 0.2561], ["H", 0.5, 0.3333, 0.2561], ["H", 0.6667, 0.6667, 0.2561], ["H", 0.8333, 0.0, 0.2561], ["H", 0.6667, 0.1667, 0.2561], ["H", 0.8333, 0.5, 0.2561], ["H", 0.0, 0.8333, 0.2561], ["H", 0.0, 0.3333, 0.2561], ["O", 0.2628, 0.7294, 0.8761], ["Y", 0.605, 0.0308, 0.7158], ["O", 0.6788, 0.8381, 0.7918], ["Y", 0.6761, 0.0133, 0.9351], ["O", 0.4627, 0.6082, 0.7598], ["O", 0.4787, 0.308, 0.8964], ["O", 0.8298, 0.506, 0.8804], ["Y", 0.0045, 0.188, 0.7282], ["O", 0.485, 0.0009, 0.6329], ["Y", 0.0234, 0.2738, 0.9356], ["O", 0.7858, 0.6213, 0.6285], ["O", 0.0563, 0.6815, 0.9164], ["O", 0.8476, 0.5224, 0.773], ["O", 0.2398, 0.2676, 0.862], ["Y", 0.8566, 0.9928, 0.6613], ["O", 0.8102, 0.18, 0.7483], ["O", 0.4206, 0.0121, 0.6905], ["O", 0.6835, 0.1884, 0.906], ["Y", 0.8108, 0.7025, 0.8693], ["Y", 0.6675, 0.7503, 0.715], ["O", 0.8408, 0.1721, 0.9652], ["O", 0.5138, 0.82, 0.9116], ["O", 0.4974, 0.0598, 0.7562], ["Mg", 0.2975, 0.1333, 0.8807], ["O", 0.8074, 0.7263, 0.9155], ["O", 0.0194, 0.8788, 0.8559], ["Mg", 0.4657, 0.7216, 0.7961], ["O", 0.1624, 0.322, 0.6325], ["Y", 0.1669, 0.4043, 0.8368], ["Y", 0.523, 0.0889, 0.824], ["O", 0.1768, 0.8383, 0.6304], ["O", 0.8608, 0.5422, 0.6879], ["O", 0.2409, 0.3372, 0.7333], ["O", 0.0131, 0.0296, 0.9643], ["O", 0.1413, 0.919, 0.7392], ["O", 0.8867, 0.0803, 0.9109], ["Y", 0.4791, 0.7723, 0.8643], ["Y", 0.1328, 0.0932, 0.8232], ["Mg", 0.3608, 0.3783, 0.7677], ["O", 0.4787, 0.5431, 0.6899], ["O", 0.4955, 0.0089, 0.9622], ["Y", 0.9698, 0.7415, 0.6552], ["O", 0.7012, 0.2278, 0.6906], ["Mg", 0.0479, 0.5602, 0.882], ["O", 0.3291, 0.665, 0.9616], ["O", 0.3202, 0.1821, 0.9662], ["O", 0.3739, 0.8445, 0.8096], ["O", 0.7795, 0.7544, 0.6772], ["Y", 0.0318, 0.8784, 0.9341], ["Y", 0.6887, 0.299, 0.7581], ["O", 0.1334, 0.8053, 0.6886], ["Y", 0.6331, 0.4797, 0.6656], ["Y", 0.9057, 0.3703, 0.6676], ["O", 0.9971, 0.9627, 0.6319], ["Y", 0.2411, 0.0426, 0.7008], ["O", 0.7835, 0.9848, 0.7068], ["O", 0.9979, 0.527, 0.6322], ["O", 0.4731, 0.7827, 0.6965], ["O", 0.9664, 0.178, 0.8317], ["Y", 0.9913, 0.6695, 0.7272], ["O", 0.8342, 0.7465, 0.7444], ["O", 0.8433, 0.17, 0.6349], ["Mg", 0.9995, 0.9078, 0.766], ["O", 0.9948, 0.4693, 0.9626], ["Y", 0.3015, 0.5673, 0.7237], ["O", 0.6711, 0.838, 0.9635], ["Y", 0.1765, 0.8128, 0.8392], ["O", 0.0261, 0.37, 0.8935], ["O", 0.5476, 0.3888, 0.769], ["O", 0.9996, 0.0831, 0.7726], ["Y", 0.8103, 0.0735, 0.7923], ["O", 0.8636, 0.6792, 0.9655], ["Mg", 0.6527, 0.3193, 0.8821], ["O", 0.4147, 0.2534, 0.6732], ["O", 0.6651, 0.8405, 0.6323], ["O", 0.7141, 0.5883, 0.8263], ["O", 0.2706, 0.3162, 0.806], ["O", 0.5705, 0.6278, 0.8784], ["Y", 0.8505, 0.5222, 0.9345], ["O", 0.0449, 0.5408, 0.837], ["Y", 0.8215, 0.4554, 0.8206], ["Y", 0.6843, 0.6188, 0.7802], ["O", 0.0933, 0.4056, 0.6952], ["O", 0.1226, 0.897, 0.7976], ["O", 0.3943, 0.5888, 0.8312], ["O", 0.6017, 0.306, 0.8421], ["O", 0.3452, 0.6701, 0.6331], ["Y", 0.2886, 0.7956, 0.9277], ["O", 0.3172, 0.0535, 0.843], ["O", 0.5052, 0.5035, 0.9629], ["O", 0.1925, 0.6743, 0.7442], ["O", 0.4916, 0.5046, 0.6325], ["O", 0.1729, 0.8426, 0.9647], ["Y", 0.2637, 0.3377, 0.6729], ["O", 0.6356, 0.004, 0.8499], ["O", 0.6678, 0.3416, 0.9631], ["O", 0.2692, 0.0016, 0.9134], ["Mg", 0.5379, 0.1628, 0.6613], ["Y", 0.324, 0.8229, 0.6634], ["Y", 0.5847, 0.664, 0.9292], ["O", 0.6624, 0.327, 0.6338], ["Y", 0.4682, 0.187, 0.9362], ["O", 0.7303, 0.2347, 0.8011], ["Y", 0.8432, 0.1626, 0.873], ["Y", 0.2841, 0.8804, 0.7677], ["O", 0.0831, 0.1146, 0.6884], ["Y", 0.4755, 0.4299, 0.849], ["Mg", 0.5116, 0.6787, 0.655]]}, "definitions": "The barrier for holes is the channel's valence edge less the insulator's, and that for electrons is the insulator's conduction edge less the channel's. By our own rule, the glass's valence edge passes over one filled level for every 20 anions, which in oxides usually puts it 0.2 to 0.7 eV under the highest, and with nitrogen can put it further. Its conduction edge passes over up to as many empty levels that are spread over fewer than ten atoms.", "notes_on_the_results": {"known_limit": "Against 12 measured cases on GaN and SiC, ten of this method's conduction edges were within about 0.8 eV, as often high as low. MgO's was about 3 eV too low, and that of an oxide of Al and Ti 1.5 eV too high. So a change in the barrier for electrons between insulators was no better than predicting none. "}, "run_times": ["r²SCAN and HSE06 on the channel's crystal (8 atoms): 8 s on 16 vCPUs (Intel Xeon).", "melt, quench and vibrations of the glass with PET-MAD, 6 runs (108 atoms): 1,664 to 1,764 s each on 4 vCPUs (AMD EPYC).", "r²SCAN relaxation of the glass in the DFT code, 6 runs (108 atoms): 193 to 602 s each on 16 vCPUs (AMD EPYC, Intel Xeon).", "levels of the glass in the DFT code, once with HSE06 and twice with dielectric-dependent PBE0, 6 runs (108 atoms): 225 to 496 s each on 16 vCPUs (AMD EPYC, Intel Xeon).", "melt and quench of the insulator on the channel with PET-MAD, 10 runs (276 atoms): 1,029 to 1,886 s each on 16 vCPUs (AMD EPYC).", "r²SCAN relaxation of the stack in the DFT code, 10 runs (372 atoms): 174 to 323 s each on 16 vCPUs (AMD EPYC)."]}